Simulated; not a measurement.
{"formula": "HfSnMoO6", "space_group": "P4_2nm", "property": "orbital make-up of the electronic states", "method": {"name": "r²SCAN, with Löwdin's projections of the states", "program": "our DFT code", "known_error": "In our tests on 61 crystals, our DFT code and VASP agreed within 0.05 eV on a centre and 1 point on a share nine times in ten, but another choice of orbitals often changes a share by 10 to 60% of itself, and typically moves a centre by 0.1 eV, or by 0.3 for an early metal's d and 0.7 for a metal's p."}, "notes": ["Our DFT code projects the states on free atoms' orbitals, made orthogonal by Löwdin's method, and our own script averages over energy, so counts and shares are approximate.", "A shell's centre is the mean energy of the middle 80% of its filled states, over all its element's atoms, and its marks are the means around their 10% and 90% points. Its count includes its share of the bonds, so a formally empty shell has one too.", "What a shell has below the lowest energy that is counted, as in the 2s bands of N, O and F, is left out, so its count can be short.", "Energies are from the valence-band top, and states are counted down to −12 eV, or −17 for Sn 5s. A shell may have gaps between its marks, so its centre is a mean and needn't be a level. Weight in a distant band can pull a mark far out, and the centre too.", "The shares of the highest filled and the lowest empty state are means over any states that are degenerate with them. Those within 0.3 eV can differ, since a flatter band nearby can outweigh that state.", "The rest of the states lies in shells that aren't named, such as most elements' outer s, or in no orbital, as between the atoms. Most metals' empty p shells aren't projected on, so their neighbours' counts and shares take in part of that weight.", "These states are calculated without spin–orbit coupling, which would split Hf 5d and Sn 5p.", "The remaining notes are on the crystal's structure and ground state.", "r²SCAN can choose the wrong magnetic order, or give one to a crystal that really has none."], "caution": "The crystal's structure or ground state is in some doubt; see the notes after the results.", "values": {"filled_shells": {"Hf 5d": {"electrons_per_atom": 1.6, "centre_eV": -5.62, "lower_mark_eV": -7.6, "upper_mark_eV": -3.7}, "Sn 5s": {"electrons_per_atom": 0.6, "centre_eV": -8.54, "lower_mark_eV": -9.2, "upper_mark_eV": -3.5}, "Sn 5p": {"electrons_per_atom": 0.9, "centre_eV": -6.4, "lower_mark_eV": -7.5, "upper_mark_eV": -3.9}, "Mo 4d": {"electrons_per_atom": 3.7, "centre_eV": -3.92, "lower_mark_eV": -7.2, "upper_mark_eV": -0.1}, "O 2p": {"electrons_per_atom": 5.0, "centre_eV": -4.75, "lower_mark_eV": -7.2, "upper_mark_eV": -3.1}}, "shares_within_0.3_eV_of_the_valence_band_top_percent": {"Mo 4d": 65, "O 2p": 26, "Hf 5d": 3, "Sn 5p": 2, "Sn 5s": 1, "the rest": 3}, "shares_within_0.3_eV_of_the_conduction_band_bottom_percent": {"Mo 4d": 68, "O 2p": 25, "Hf 5d": 4, "Sn 5p": 1, "the rest": 3}, "shares_of_the_highest_filled_state_percent": {"Mo 4d": 66, "O 2p": 28, "Sn 5p": 2, "Hf 5d": 1, "the rest": 3}, "shares_of_the_lowest_empty_state_percent": {"Mo 4d": 68, "O 2p": 22, "Hf 5d": 6, "Sn 5p": 1, "the rest": 2}}, "structure": {"cell": {"a": 4.765, "c": 9.585}, "sites": [["Hf", "2a", 0, 0, 0], ["Sn", "2a", 0, 0, 0.3367], ["Mo", "2a", 0, 0, 0.6702], ["O", "4c", 0.1929, 0.1929, 0.5058], ["O", "4c", 0.1963, 0.1963, 0.8353], ["O", "4c", 0.2019, 0.2019, 0.1706]], "relaxed_in": "r²SCAN", "starting_structure": "a calculated one from the Alexandria database"}, "ground_state": {"method": "r²SCAN", "program": "our DFT code", "energy_above_hull_meV_per_atom": 97, "magnetic_order": "antiferromagnetic"}, "notes_on_the_results": {"notes": ["The remaining notes are on the crystal's structure and ground state.", "Without a U, the gap in r²SCAN of a compound with moments on an open d shell can be several times too narrow."]}, "run_times": {"this_property": ["Our DFT code, r²SCAN single point with density of states (36 atoms, 5×5×5 k-mesh, 9×9×9 k-mesh for the density of states, spin-polarised): 2.7 min on 16 vCPUs (AMD EPYC)."]}}